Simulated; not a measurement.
{"formula": "C10H18O4Sn2", "space_group": "P-1", "property": "band gap under pressure", "method": {"name": "r²SCAN+rVV10, from cells of slightly less and more volume with the shape and atoms relaxed, at 0 K", "program": "dft", "known_error": "In our tests of r²SCAN on nine mostly stiff crystals without moments, the gap's dE/d ln V was on average 1.0 eV from the measured one and its dE/dP 7 meV per GPa, though a soft crystal's error per GPa can be many times that."}, "notes": ["Its molecules, chains or layers are only weakly bound to one another, so the modulus, and any slope per GPa, is rough.", "The slopes leave out spin–orbit coupling, which can change them.", "The remaining notes are on the crystal's structure and ground state.", "The gap in r²SCAN+rVV10 is typically 20 to 30% too narrow, by our tests."], "caution": "Some of these results are doubtful; see the notes after them.", "structure": {"cell": {"a": 6.52, "b": 10.048, "c": 10.996, "alpha": 105.17, "beta": 102.02, "gamma": 90.57}, "sites": [["Sn", "2i", 0.0693, 0.2432, 0.2646], ["Sn", "2i", 0.4358, 0.2569, 0.7883], ["H", "2i", 0.0771, -0.0286, 0.156], ["H", "2i", 0.0533, 0.3545, 0.7195], ["H", "2i", 0.1746, 0.0647, 0.0603], ["H", "2i", 0.1841, 0.4968, 0.4266], ["H", "2i", 0.2054, 0.8192, 0.2887], ["H", "2i", 0.2351, 0.4094, 0.6396], ["H", "2i", 0.2523, 0.7526, 0.6163], ["H", "2i", 0.244, 0.4939, 0.8046], ["H", "2i", 0.3273, 0.471, 0.3017], ["H", "2i", 0.339, 0.0476, 0.2058], ["H", "2i", 0.3344, 0.8536, 0.7787], ["H", "2i", 0.3275, 0.6703, 0.7421], ["H", "2i", 0.3881, 0.2756, 0.0309], ["H", "2i", 0.3784, 0.7642, 0.4121], ["H", "2i", 0.4024, 0.3922, 0.4307], ["H", "2i", 0.3632, 0.7866, 0.9887], ["H", "2i", 0.4052, 0.0999, 0.9466], ["H", "2i", 0.418, 0.9326, 0.393], ["C", "2i", 0.0106, 0.5858, 0.9649], ["C", "2i", 0.0737, 0.0779, 0.4753], ["C", "2i", 0.0899, 0.033, 0.593], ["C", "2i", 0.1504, 0.5262, 0.0571], ["C", "2i", 0.1787, 0.0592, 0.1582], ["C", "2i", 0.2138, 0.3953, 0.7313], ["C", "2i", 0.2707, 0.4234, 0.3678], ["C", "2i", 0.2507, 0.7577, 0.7165], ["C", "2i", 0.3673, 0.8251, 0.3424], ["C", "2i", 0.4703, 0.2056, 0.9666], ["O", "2i", 0.0262, 0.6898, 0.924], ["O", "2i", 0.1662, 0.1728, 0.4488], ["O", "2i", 0.196, 0.0721, 0.7065], ["O", "2i", 0.3323, 0.5529, 0.1261]], "relaxed_in": "r²SCAN+rVV10", "starting_structure": "a calculated one from the Materials Cloud three-dimensional crystals database, as copied in the data set Massive Atomic Diversity"}, "values": {"gap_slope_with_pressure_meV_per_GPa": -63.9, "gap_slope_with_log_volume_eV": 0.74, "least_direct_gap_slope_with_log_volume_eV": 0.74, "hydrostatic_bulk_modulus_GPa": 11.6}, "ground_state": {"method": "r²SCAN+rVV10", "program": "dft", "energy_above_hull_meV_per_atom": 236, "band_gap_eV": 3.31, "band_gap_with_spin_orbit_eV": 3.31, "magnetic_order": "none"}, "notes_on_the_results": {"notes": ["With 2% less and more volume (steps of 0.02 in ln V), and the shape and atoms relaxed, the pressure changes by +0.25 and −0.21 GPa, which is a bulk modulus of 11.6 GPa. Each 1% of volume changes a by 0.29%, b by 0.25% and c by 0.42%, and the angles too.", "The r²SCAN+rVV10 gap changes by −16 meV when squeezed and by +13 meV when stretched, so dE/d ln V is 0.74 eV and dE/dP is −63.9 meV per GPa.", "The gap stays direct, so the least direct gap has nearly the same slope.", "A slope of under 1 eV in the volume is within the method's error, so even its sign is unsure.", "The remaining notes are on the crystal's structure and ground state.", "The crystal's relaxation moved far from the starting structure."]}, "run_times": {"this_property": ["r²SCAN+rVV10 relaxation in a fixed cell, 11 runs (68 atoms, 60 k-points): from 24 s (1 step) to 89 s (5 steps) on 16 vCPUs, summing to 12 min.", "r²SCAN+rVV10 single point with band energies, 3 runs (68 atoms, 16 k-points, bands at 49 k-points): 19 to 30 s each on 16 vCPUs, summing to 70 s.", "Together these used 3.5 vCPU-hours."]}}